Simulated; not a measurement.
{"formula": "Bi7Nb3O18", "space_group": "P1", "property": "point defect", "of": {"defect": "W on Nb's site", "site": ["Nb", "1a", 0.828, 0.6408, 0.7931]}, "method": {"name": "HSE06 supercell at one k-point, with the atoms held where r²SCAN left them after a search in PBEsol, and corrected for its size", "program": "VASP 6.6.1, with our DFT code for the band gap and the permittivities, and pydefect 0.10.1 for the correction", "known_error": "Twenty donors' levels were 0.13 eV from measured ones on average, but the eight deeper than 0.1 eV were 0.3 off and the worst 1.2."}, "notes": ["Charges from +1 to −1 were calculated, in a supercell of 112 atoms whose images lie 10.1 Å apart. There, at one mean-value k-point, away from Γ, VASP relaxed ten defect structures with PBEsol, and then, with r²SCAN, the best at each charge that the defect held. A relaxation stops, often at its first step in the second functional, once it is predicted to gain under 4 meV more in the first or 8 meV in the second, and that gain is counted. One that runs out of steps may have up to 50 meV left. The size correction (after Kumagai and Oba) uses a static permittivity of 44 to 188 by axis. Of three sites it is on the one that is lowest at a charge of +1, by 0.12 and 0.14 eV in PBEsol. Its other charges were started only there, and on another site its levels may differ. Of the six sites that Nb has, only three were calculated.", "Only the nearest neighbours are listed, so longer bonds may be left out.", "In such a compound of Bi and Nb, HSE06's gap may be too wide as well as too narrow, and the levels' depths err with it."], "caution": "Some of these results are doubtful; see the notes after them.", "values": {"host_band_gap_eV": 3.25, "stable_charges": null, "transition_levels": [{"charges": "+1/0", "above_valence_band_eV": null, "below_conduction_band_eV": null}]}, "structure": {"cell": {"a": 6.668, "b": 7.623, "c": 16.656, "alpha": 103.24, "beta": 94.14, "gamma": 89.88}, "sites": [["Bi", "1a", 0, 0, 0], ["Bi", "1a", 0.0015, 0.4763, 0.9748], ["Bi", "1a", 0.1232, 0.5371, 0.6171], ["Bi", "1a", 0.1406, 0.034, 0.585], ["Bi", "1a", 0.2925, 0.9032, 0.7952], ["Bi", "1a", 0.3558, 0.3866, 0.7932], ["Bi", "1a", 0.4653, 0.7543, 0.0148], ["Bi", "1a", 0.4717, 0.2506, 0.0156], ["Bi", "1a", 0.6207, 0.8027, 0.6151], ["Bi", "1a", 0.6341, 0.2884, 0.5858], ["Bi", "1a", 0.6558, 0.0942, 0.1995], ["Bi", "1a", 0.7116, 0.5876, 0.1878], ["Bi", "1a", 0.9094, 0.7052, 0.4107], ["Bi", "1a", 0.9807, 0.2176, 0.4032], ["Nb", "1a", 0.1827, 0.8373, 0.1869], ["Nb", "1a", 0.1871, 0.3336, 0.1899], ["Nb", "1a", 0.4289, 0.4612, 0.4153], ["Nb", "1a", 0.4283, 0.9552, 0.409], ["Nb", "1a", 0.828, 0.6408, 0.7931], ["Nb", "1a", 0.832, 0.1337, 0.7889], ["O", "1a", 0.1171, 0.5028, 0.4337], ["O", "1a", 0.1224, 0.9274, 0.4429], ["O", "1a", 0.1278, 0.5774, 0.7581], ["O", "1a", 0.1327, 0.1736, 0.7752], ["O", "1a", 0.1322, 0.5953, 0.1989], ["O", "1a", 0.1592, 0.312, 0.0578], ["O", "1a", 0.1628, 0.7367, 0.0595], ["O", "1a", 0.2405, 0.0745, 0.1568], ["O", "1a", 0.2865, 0.8257, 0.6622], ["O", "1a", 0.3016, 0.9282, 0.2965], ["O", "1a", 0.3054, 0.9779, 0.9635], ["O", "1a", 0.3088, 0.3613, 0.2959], ["O", "1a", 0.3125, 0.4678, 0.9316], ["O", "1a", 0.3326, 0.3179, 0.644], ["O", "1a", 0.3511, 0.217, 0.4355], ["O", "1a", 0.4593, 0.9723, 0.5348], ["O", "1a", 0.4656, 0.6941, 0.39], ["O", "1a", 0.4696, 0.562, 0.5333], ["O", "1a", 0.4891, 0.3628, 0.1545], ["O", "1a", 0.4911, 0.7858, 0.1557], ["O", "1a", 0.5519, 0.0939, 0.8005], ["O", "1a", 0.5569, 0.6995, 0.7945], ["O", "1a", 0.6403, 0.0342, 0.0708], ["O", "1a", 0.6926, 1.0045, 0.3986], ["O", "1a", 0.6964, 0.3936, 0.3994], ["O", "1a", 0.7347, 0.5231, 0.0625], ["O", "1a", 0.7759, 0.1363, 0.6702], ["O", "1a", 0.7879, 0.5348, 0.6638], ["O", "1a", 0.8018, 0.4079, 0.8187], ["O", "1a", 0.8816, 0.7772, 0.5374], ["O", "1a", 0.8963, 0.8797, 0.7609], ["O", "1a", 0.9068, 0.1592, 0.9102], ["O", "1a", 0.9094, 0.8968, 0.1963], ["O", "1a", 0.9101, 0.2941, 0.2004], ["O", "1a", 0.9254, 0.7499, 0.9043], ["O", "1a", 0.9693, 0.2602, 0.5312]], "relaxed_in": "r²SCAN", "starting_structure": "a guess, made by putting other elements into another crystal's structure, and relaxing or resizing it with learned potentials"}, "ground_state": {"method": "r²SCAN", "program": "our DFT code", "energy_above_hull_meV_per_atom": 1, "magnetic_order": "none"}, "notes_on_the_results": {"notes": ["VASP then ran HSE06 on two of the defect's structures and on the perfect cell, with the atoms held. Those are the states that were stable in r²SCAN or might become so, and the hybrid hasn't tested any other charge. The valence-band top is the perfect cell's highest level, moved by r²SCAN's step from its k-point to the true top, and the gap of 3.3 eV is HSE06's by our DFT code. These values leave out spin–orbit coupling, which hardly changes the ground state's gap.", "The study in r²SCAN has these doubts. An electron traps itself beside it by 0.33 eV, and in the perfect crystal by perhaps 0.23 eV, so the defect hardly binds it, and the energy and levels at a charge of 0 aren't counted. The hybrid ran only on its structures, so a level beside a charge of 0 isn't settled here either.", "As the Fermi level rises through the gap, the defect's charge seems to go from +1 to 0. (+1/0) isn't settled, and came out 2.79 eV above the valence-band top and 0.46 eV below the conduction-band bottom. No negative state was found to be stable in the gap (but no starting structure put a second electron into the first one's distortion).", "Counting from the valence-band top, the study from r²SCAN's energies, in the same gap, has (+1/0) at 2.92 eV. That study's energy at a charge of 0 isn't plain r²SCAN's, whose self-interaction tends to spread a carrier. The trapped electron's energy is taken from its orbital, as calculated in the same structure without that carrier. Not all of that study's levels are settled.", "At a charge of +1, it has 6 O at 1.83 to 2.03 Å, where Nb had 6 O at 1.86 to 2.15 Å. At a charge of 0, with one unpaired electron and 72% of the atoms' spin on one W, it has 6 O at 1.81 to 2.10 Å, where Nb had 6 O at 1.86 to 2.15 Å.", "With self-interaction taken out, the study in r²SCAN traps an electron 0.33 eV from the conduction-band bottom, at a charge of 0. Methods can differ by half an eV or more on such a carrier, even on one structure.", "Where W has a partly filled d or f shell, its levels are less sure, since its structures and spins are r²SCAN's, and a hybrid too can misplace such a shell. At a charge of −1 the extra electrons spread widely from each of the search's usual starting structures that settled in PBEsol, whose conduction band lies too low. A DX centre isn't ruled out.", "The remaining notes are on the crystal's structure and ground state.", "Without spin–orbit coupling, a wide gap in r²SCAN of an oxide of Bi is typically within about 10% of the measured edge of absorption."]}, "run_times": {"this_property": ["Our DFT code, r²SCAN single point (56 atoms, 12 k-points): 19 s on 16 vCPUs (AMD EPYC).", "Our DFT code, HSE06 single point with band energies (56 atoms, 12 k-points, bands at 2 k-points): 11 min on 32 vCPUs (AMD EPYC).", "Our DFT code, r²SCAN single point with band energies (56 atoms, 32 k-points, bands at 4 k-points): 67 s on 16 vCPUs (Intel Xeon).", "Our DFT code, r²SCAN DFPT Γ-point phonons, permittivity and Born charges with their ground state (56 atoms, 24 k-points, further k-points of its own for the field's response): 92 min on 16 vCPUs (AMD EPYC).", "pydefect, finite-size charge corrections, 17 runs: 2 to 5 s each on 4 vCPUs, summing to 57 s.", "Its runs, timed or not, include those on the perfect crystal, and the semilocal search for the defect's structures."]}}